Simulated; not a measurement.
{"formula": "SrTaO2N", "space_group": "Pmn2_1", "property": "band gap under pressure", "method": {"name": "r²SCAN, from cells of slightly less and more volume with the shape and atoms relaxed, at 0 K", "program": "dft", "known_error": "In our tests of r²SCAN on nine mostly stiff crystals without moments, the gap's dE/d ln V was on average 1.0 eV from the measured one and its dE/dP 7 meV per GPa, though a soft crystal's error per GPa can be many times that."}, "notes": ["The slopes leave out spin–orbit coupling, which can change them.", "The remaining notes are on the crystal's structure and ground state.", "The gap in r²SCAN is typically 20 to 30% too narrow, by our tests."], "caution": "Some of these results are doubtful; see the notes after them.", "structure": {"cell": {"a": 7.916, "b": 5.768, "c": 5.748}, "sites": [["Sr", "2a", 0, 0.23, 0], ["Sr", "2a", 0, 0.7669, 0.4982], ["Ta", "4b", 0.2486, 0.2688, 0.493], ["O", "2a", 0, 0.2311, 0.5559], ["O", "2a", 0, 0.7702, 0.9623], ["O", "4b", 0.2262, 0.9979, 0.2665], ["N", "4b", 0.2264, 0.4997, 0.2566]], "relaxed_in": "r²SCAN", "starting_structure": "a calculated one from the Open Quantum Materials Database"}, "values": {"gap_slope_with_pressure_meV_per_GPa": null, "gap_slope_with_log_volume_eV": null, "least_direct_gap_slope_with_log_volume_eV": null, "hydrostatic_bulk_modulus_GPa": 157}, "ground_state": {"method": "r²SCAN", "program": "dft", "energy_above_hull_meV_per_atom": 0, "band_gap_eV": 1.49, "band_gap_with_spin_orbit_eV": 1.43, "magnetic_order": "none"}, "notes_on_the_results": {"notes": ["With 2% less and more volume (steps of 0.02 in ln V), and the shape and atoms relaxed, the pressure changes by +3.42 and −2.87 GPa, which is a bulk modulus of 157 GPa. Each 1% of volume changes a by 0.26%, b by 0.37% and c by 0.37%.", "The r²SCAN gap changes by −136 meV when squeezed and by +154 meV when stretched. Those make no single slope. The squeezed side alone gives a dE/d ln V of 6.78 eV and the stretched side 7.68, and neither counts as a result.", "The least direct gap changes by −136 meV when squeezed and by +154 meV when stretched. Those make no single slope. The squeezed side alone gives a dE/d ln V of 6.78 eV and the stretched side 7.68, and neither counts as a result."]}, "run_times": {"this_property": ["r²SCAN relaxation in a fixed cell, 8 runs (20 atoms, 150 k-points): from 19 s (6 steps) to 67 s (5 steps) on 16 vCPUs, summing to 5.4 min.", "r²SCAN single point with band energies, 3 runs (20 atoms, 36 k-points, bands at 47 k-points): 13 to 14 s each on 16 vCPUs (Intel Xeon), summing to 41 s.", "Together these used 97 vCPU-minutes."]}}